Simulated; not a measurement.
{"material": "amorphous Zn₀.₆Sc₀.₄O₁.₀₃N₀.₁₁ on GaN", "family": "amorphous insulators on GaN and silicon carbide", "design": {"channel": "GaN", "host": "Zn", "guest": "Sc", "share": 0.4, "nitrogen": 0.1}, "what": "one periodic stack of amorphous Zn₀.₆Sc₀.₄O₁.₀₃N₀.₁₁ and GaN(0001), with two interfaces", "formula": "Ga120Sc24Zn36H18N128O69", "method": "Quenched from the melt with the learned potential PET-MAD, and partly relaxed in r²SCAN with the channel's inner planes held. The barriers use this stack's line-up, HSE06 edges for the channel, and dielectric-dependent PBE0 edges for the vibrating glass. The channel is two mirrored halves, whose backs are capped with hydrogen and face each other across a gap.", "check_against_measurements": {"summary": "Barriers for holes were compared with 18 photoemission values from three groups, mostly of simple oxides on GaN. A change of insulator within one group's values was 0.63 eV off, against 1.03 eV for predicting no change, but among the metal oxides alone it was hardly better than predicting no change. Barriers for electrons failed the same check (1.6 eV off, no better than no change), and oxynitrides, the interface's own dipole and the other properties are unchecked.", "properties": {"barrier for holes": {"bar": "missed, with an error in a change of 0.63 eV, where 0.5 was allowed and predicting no change gives 1.03", "least_change_taken_as_resolved": "0.65 eV"}}, "failed": {"barrier for electrons": "an error in a change of 1.63 eV, against a bar of 0.50 and 1.60 for predicting no change"}}, "known_limit": "Against 12 measured cases on GaN and SiC, ten of this method's conduction edges were within about 0.8 eV, as often high as low. MgO's was about 3 eV too low, and that of an oxide of Al and Ti 1.5 eV too high. So a change in the barrier for electrons between insulators was no better than predicting none.", "caveats": ["By our own rule, a cell is partly crystallised if its cations' strongest Bragg peak is over half a perfect crystal's. Glassy ones have 0.15 to 0.4 of it, and some lie between.", "The hybrid's gaps of these glasses can miss those of real films by about 2 eV either way. Silica's is 9.9 eV against a measured 8.9 (Afanas'ev and Stesmans, 2000), and MgO's barriers on GaN are 2.3 eV for holes and 0.1 for electrons, against a measured 1.2 and 2.8 (Supardan and colleagues, 2019)."], "against_photoemission": "This very pair wasn't compared. In the check's ZnO on GaN, the barrier for holes is 0.71 eV below one group's measured value. Nitrogen moves the valence edge, and this design may miss by another amount.", "quench_ps": 13.8, "partly_crystallised": false, "strongest_bragg_peak_of_the_cations": 0.347, "barriers_ev": {"electrons": 0.554, "holes": -0.027}, "r2scan_gap_at_one_k_point_ev": 1.385, "largest_force_left_ev_angstrom": 0.093, "structure_from_learned_potential": {"lattice_angstrom": [[9.567, 5.524, 0.0], [-9.567, 5.524, 0.0], [0.0, 0.0, 48.489]], "sites_fractional": [["Ga", 0.003, 0.5014, 0.5788], ["Ga", 0.1686, 0.8323, 0.5791], ["Ga", 0.0006, 0.0004, 0.5775], ["Ga", 0.17, 0.3336, 0.5796], ["Ga", 0.3355, 0.6679, 0.5797], ["Ga", 0.3369, 0.1675, 0.5788], ["Ga", 0.5031, 0.4985, 0.5782], ["Ga", 0.667, 0.8349, 0.5774], ["Ga", 0.5006, 0.998, 0.5799], ["Ga", 0.6675, 0.3287, 0.578], ["Ga", 0.8364, 0.6662, 0.5782], ["Ga", 0.8344, 0.1655, 0.5791], ["N", 0.1694, 0.6673, 0.5656], ["N", 0.3351, 0.9996, 0.5661], ["N", 0.1694, 0.1674, 0.5657], ["N", 0.3359, 0.5008, 0.5661], ["N", 0.4996, 0.833, 0.5654], ["N", 0.5024, 0.3324, 0.5651], ["N", 0.6691, 0.6672, 0.5656], ["N", 0.8345, 0.0004, 0.565], ["N", 0.667, 0.1624, 0.5655], ["N", 0.8344, 0.4984, 0.5656], ["N", 0.0025, 0.8333, 0.5655], ["N", 0.0021, 0.3328, 0.5662], ["Ga", 0.1673, 0.6669, 0.5253], ["Ga", 0.3338, 0.9999, 0.5255], ["Ga", 0.1674, 0.1672, 0.5253], ["Ga", 0.3335, 0.5003, 0.5255], ["Ga", 0.4994, 0.8333, 0.5252], ["Ga", 0.5002, 0.3331, 0.5249], ["Ga", 0.667, 0.6667, 0.5251], ["Ga", 0.8335, 0.0004, 0.5248], ["Ga", 0.6665, 0.1655, 0.5252], ["Ga", 0.8336, 0.4997, 0.5252], ["Ga", 0.0006, 0.8333, 0.5251], ["Ga", 0.0003, 0.3332, 0.5256], ["N", 0.0, 0.5, 0.5119], ["N", 0.1667, 0.8333, 0.5119], ["N", 0.0, 0.0, 0.5119], ["N", 0.1667, 0.3333, 0.5119], ["N", 0.3333, 0.6667, 0.5119], ["N", 0.3333, 0.1667, 0.5119], ["N", 0.5, 0.5, 0.5119], ["N", 0.6667, 0.8333, 0.5119], ["N", 0.5, 0.0, 0.5119], ["N", 0.6667, 0.3333, 0.5119], ["N", 0.8333, 0.6667, 0.5119], ["N", 0.8333, 0.1667, 0.5119], ["Ga", 0.0, 0.5, 0.4715], ["Ga", 0.1667, 0.8333, 0.4715], ["Ga", 0.0, 0.0, 0.4715], ["Ga", 0.1667, 0.3333, 0.4715], ["Ga", 0.3333, 0.6667, 0.4715], ["Ga", 0.3333, 0.1667, 0.4715], ["Ga", 0.5, 0.5, 0.4715], ["Ga", 0.6667, 0.8333, 0.4715], ["Ga", 0.5, 0.0, 0.4715], ["Ga", 0.6667, 0.3333, 0.4715], ["Ga", 0.8333, 0.6667, 0.4715], ["Ga", 0.8333, 0.1667, 0.4715], ["N", 0.1667, 0.6667, 0.4583], ["N", 0.3333, 1.0, 0.4583], ["N", 0.1667, 0.1667, 0.4583], ["N", 0.3333, 0.5, 0.4583], ["N", 0.5, 0.8333, 0.4583], ["N", 0.5, 0.3333, 0.4583], ["N", 0.6667, 0.6667, 0.4583], ["N", 0.8333, 1.0, 0.4583], ["N", 0.6667, 0.1667, 0.4583], ["N", 0.8333, 0.5, 0.4583], ["N", 0.0, 0.8333, 0.4583], ["N", 1.0, 0.3333, 0.4583], ["Ga", 0.1667, 0.6667, 0.4179], ["Ga", 0.3333, 1.0, 0.4179], ["Ga", 0.1667, 0.1667, 0.4179], ["Ga", 0.3333, 0.5, 0.4179], ["Ga", 0.5, 0.8333, 0.4179], ["Ga", 0.5, 0.3333, 0.4179], ["Ga", 0.6667, 0.6667, 0.4179], ["Ga", 0.8333, 1.0, 0.4179], ["Ga", 0.6667, 0.1667, 0.4179], ["Ga", 0.8333, 0.5, 0.4179], ["Ga", 0.0, 0.8333, 0.4179], ["Ga", 1.0, 0.3333, 0.4179], ["N", 0.0, 0.5, 0.4047], ["N", 0.1667, 0.8333, 0.4047], ["N", 0.0, 0.0, 0.4047], ["N", 0.1667, 0.3333, 0.4047], ["N", 0.3333, 0.6667, 0.4047], ["N", 0.3333, 0.1667, 0.4047], ["N", 0.5, 0.5, 0.4047], ["N", 0.6667, 0.8333, 0.4047], ["N", 0.5, 0.0, 0.4047], ["N", 0.6667, 0.3333, 0.4047], ["N", 0.8333, 0.6667, 0.4047], ["N", 0.8333, 0.1667, 0.4047], ["Ga", 0.0, 0.5, 0.3644], ["Ga", 0.1667, 0.8333, 0.3644], ["Ga", 0.0, 0.0, 0.3644], ["Ga", 0.1667, 0.3333, 0.3644], ["Ga", 0.3333, 0.6667, 0.3644], ["Ga", 0.3333, 0.1667, 0.3644], ["Ga", 0.5, 0.5, 0.3644], ["Ga", 0.6667, 0.8333, 0.3644], ["Ga", 0.5, 0.0, 0.3644], ["Ga", 0.6667, 0.3333, 0.3644], ["Ga", 0.8333, 0.6667, 0.3644], ["Ga", 0.8333, 0.1667, 0.3644], ["N", 0.1667, 0.6667, 0.3512], ["N", 0.3333, 1.0, 0.3512], ["N", 0.1667, 0.1667, 0.3512], ["N", 0.3333, 0.5, 0.3512], ["N", 0.5, 0.8333, 0.3512], ["N", 0.5, 0.3333, 0.3512], ["N", 0.6667, 0.6667, 0.3512], ["N", 0.8333, 1.0, 0.3512], ["N", 0.6667, 0.1667, 0.3512], ["N", 0.8333, 0.5, 0.3512], ["N", 0.0, 0.8333, 0.3512], ["N", 1.0, 0.3333, 0.3512], ["H", 0.3333, 1.0, 0.3301], ["H", 0.1667, 0.1667, 0.3301], ["H", 0.3333, 0.5, 0.3301], ["H", 0.5, 0.8333, 0.3301], ["H", 0.6667, 0.6667, 0.3301], ["H", 0.6667, 0.1667, 0.3301], ["H", 0.8333, 0.5, 0.3301], ["H", 0.0, 0.8333, 0.3301], ["H", 1.0, 0.3333, 0.3301], ["Ga", 0.9985, 0.5024, 0.0014], ["Ga", 0.1658, 0.8299, 0.0006], ["Ga", 0.0017, 0.0012, 0.007], ["Ga", 0.1713, 0.3359, 0.0005], ["Ga", 0.3324, 0.6659, 0.9993], ["Ga", 0.3385, 0.1649, 0.9969], ["Ga", 0.4988, 0.4997, 0.0003], ["Ga", 0.6649, 0.8345, 0.9991], ["Ga", 0.5012, 0.0002, 0.9992], ["Ga", 0.67, 0.3381, 0.9991], ["Ga", 0.8311, 0.669, 0.0007], ["Ga", 0.8367, 0.1708, 0.9996], ["N", 0.1672, 0.6657, 0.014], ["N", 0.3337, 0.9986, 0.0127], ["N", 0.172, 0.1668, 0.0124], ["N", 0.3344, 0.5022, 0.014], ["N", 0.4998, 0.834, 0.0127], ["N", 0.4996, 0.3318, 0.0124], ["N", 0.6651, 0.6697, 0.0133], ["N", 0.8331, 0.0011, 0.0128], ["N", 0.6684, 0.1683, 0.0122], ["N", 0.8326, 0.5033, 0.0139], ["N", 0.0002, 0.8335, 0.0138], ["N", 0.0018, 0.3347, 0.0133], ["Ga", 0.1673, 0.6663, 0.0538], ["Ga", 0.3339, 0.0003, 0.053], ["Ga", 0.1701, 0.1688, 0.0539], ["Ga", 0.334, 0.5012, 0.0537], ["Ga", 0.4995, 0.8332, 0.0531], ["Ga", 0.5, 0.333, 0.0529], ["Ga", 0.6661, 0.667, 0.0534], ["Ga", 0.8312, 0.9999, 0.0541], ["Ga", 0.6665, 0.167, 0.053], ["Ga", 0.8328, 0.4999, 0.0538], ["Ga", 0.0001, 0.8314, 0.0545], ["Ga", 0.0003, 0.3337, 0.0535], ["N", 0.0, 0.5, 0.0668], ["N", 0.1667, 0.8333, 0.0668], ["N", 0.0, 0.0, 0.0668], ["N", 0.1667, 0.3333, 0.0668], ["N", 0.3333, 0.6667, 0.0668], ["N", 0.3333, 0.1667, 0.0668], ["N", 0.5, 0.5, 0.0668], ["N", 0.6667, 0.8333, 0.0668], ["N", 0.5, 0.0, 0.0668], ["N", 0.6667, 0.3333, 0.0668], ["N", 0.8333, 0.6667, 0.0668], ["N", 0.8333, 0.1667, 0.0668], ["Ga", 0.0, 0.5, 0.1071], ["Ga", 0.1667, 0.8333, 0.1071], ["Ga", 0.0, 0.0, 0.1071], ["Ga", 0.1667, 0.3333, 0.1071], ["Ga", 0.3333, 0.6667, 0.1071], ["Ga", 0.3333, 0.1667, 0.1071], ["Ga", 0.5, 0.5, 0.1071], ["Ga", 0.6667, 0.8333, 0.1071], ["Ga", 0.5, 0.0, 0.1071], ["Ga", 0.6667, 0.3333, 0.1071], ["Ga", 0.8333, 0.6667, 0.1071], ["Ga", 0.8333, 0.1667, 0.1071], ["N", 0.1667, 0.6667, 0.1203], ["N", 0.3333, 1.0, 0.1203], ["N", 0.1667, 0.1667, 0.1203], ["N", 0.3333, 0.5, 0.1203], ["N", 0.5, 0.8333, 0.1203], ["N", 0.5, 0.3333, 0.1203], ["N", 0.6667, 0.6667, 0.1203], ["N", 0.8333, 1.0, 0.1203], ["N", 0.6667, 0.1667, 0.1203], ["N", 0.8333, 0.5, 0.1203], ["N", 0.0, 0.8333, 0.1203], ["N", 1.0, 0.3333, 0.1203], ["Ga", 0.1667, 0.6667, 0.1607], ["Ga", 0.3333, 1.0, 0.1607], ["Ga", 0.1667, 0.1667, 0.1607], ["Ga", 0.3333, 0.5, 0.1607], ["Ga", 0.5, 0.8333, 0.1607], ["Ga", 0.5, 0.3333, 0.1607], ["Ga", 0.6667, 0.6667, 0.1607], ["Ga", 0.8333, 1.0, 0.1607], ["Ga", 0.6667, 0.1667, 0.1607], ["Ga", 0.8333, 0.5, 0.1607], ["Ga", 0.0, 0.8333, 0.1607], ["Ga", 1.0, 0.3333, 0.1607], ["N", 0.0, 0.5, 0.1739], ["N", 0.1667, 0.8333, 0.1739], ["N", 0.0, 0.0, 0.1739], ["N", 0.1667, 0.3333, 0.1739], ["N", 0.3333, 0.6667, 0.1739], ["N", 0.3333, 0.1667, 0.1739], ["N", 0.5, 0.5, 0.1739], ["N", 0.6667, 0.8333, 0.1739], ["N", 0.5, 0.0, 0.1739], ["N", 0.6667, 0.3333, 0.1739], ["N", 0.8333, 0.6667, 0.1739], ["N", 0.8333, 0.1667, 0.1739], ["Ga", 0.0, 0.5, 0.2142], ["Ga", 0.1667, 0.8333, 0.2142], ["Ga", 0.0, 0.0, 0.2142], ["Ga", 0.1667, 0.3333, 0.2142], ["Ga", 0.3333, 0.6667, 0.2142], ["Ga", 0.3333, 0.1667, 0.2142], ["Ga", 0.5, 0.5, 0.2142], ["Ga", 0.6667, 0.8333, 0.2142], ["Ga", 0.5, 0.0, 0.2142], ["Ga", 0.6667, 0.3333, 0.2142], ["Ga", 0.8333, 0.6667, 0.2142], ["Ga", 0.8333, 0.1667, 0.2142], ["N", 0.1667, 0.6667, 0.2274], ["N", 0.3333, 1.0, 0.2274], ["N", 0.1667, 0.1667, 0.2274], ["N", 0.3333, 0.5, 0.2274], ["N", 0.5, 0.8333, 0.2274], ["N", 0.5, 0.3333, 0.2274], ["N", 0.6667, 0.6667, 0.2274], ["N", 0.8333, 1.0, 0.2274], ["N", 0.6667, 0.1667, 0.2274], ["N", 0.8333, 0.5, 0.2274], ["N", 0.0, 0.8333, 0.2274], ["N", 1.0, 0.3333, 0.2274], ["H", 0.3333, 1.0, 0.2485], ["H", 0.1667, 0.1667, 0.2485], ["H", 0.3333, 0.5, 0.2485], ["H", 0.5, 0.8333, 0.2485], ["H", 0.6667, 0.6667, 0.2485], ["H", 0.6667, 0.1667, 0.2485], ["H", 0.8333, 0.5, 0.2485], ["H", 0.0, 0.8333, 0.2485], ["H", 1.0, 0.3333, 0.2485], ["O", 0.7363, 0.3012, 0.7814], ["Zn", 0.7542, 0.1603, 0.7425], ["O", 0.0216, 0.8601, 0.6638], ["Sc", 0.6228, 0.9523, 0.8648], ["Zn", 0.7812, 0.6694, 0.7931], ["O", 0.3092, 0.8308, 0.9169], ["O", 0.2426, 0.8411, 0.7524], ["O", 0.4876, 0.8336, 0.6703], ["O", 0.8209, 0.6783, 0.9631], ["N", 0.552, 0.2125, 0.9032], ["Zn", 0.7581, 0.0293, 0.9393], ["Sc", 0.1679, 0.5028, 0.6413], ["O", 0.8404, 0.6666, 0.617], ["O", 0.893, 0.7505, 0.7579], ["Zn", 0.6818, 0.484, 0.6324], ["Zn", 0.5048, 0.1604, 0.6385], ["Zn", 0.0211, 0.3529, 0.9498], ["O", 0.343, 0.0103, 0.6672], ["Zn", 0.1673, 0.4198, 0.7859], ["O", 0.5184, 0.4988, 0.8502], ["O", 0.8265, 0.6448, 0.6996], ["O", 0.1567, 0.4833, 0.921], ["O", 0.1823, 0.3431, 0.9632], ["Zn", 0.4364, 0.12, 0.8707], ["Zn", 0.8493, 0.9698, 0.8104], ["Zn", 0.0889, 0.3625, 0.8914], ["Sc", 0.43, 0.6413, 0.6914], ["N", 0.1406, 0.6426, 0.8589], ["Zn", 0.3947, 0.9477, 0.8202], ["O", 0.4553, 0.7057, 0.7606], ["Zn", 0.8465, 0.3397, 0.6356], ["Zn", 0.2913, 0.8016, 0.8766], ["Zn", 0.6307, 0.857, 0.7707], ["O", 0.0125, 0.5108, 0.6168], ["Zn", 0.8525, 0.1918, 0.6851], ["Sc", 0.4162, 0.0298, 0.7563], ["O", 0.1508, 0.8094, 0.9632], ["Zn", 0.9813, 0.5137, 0.8805], ["O", 0.6692, 0.7024, 0.6621], ["O", 0.6513, 0.9792, 0.9069], ["O", 0.1806, 0.165, 0.6621], ["Sc", 0.207, 0.0915, 0.8124], ["Zn", 0.5225, 0.3628, 0.91], ["O", 0.6667, 0.3153, 0.6161], ["Zn", 0.8234, 0.8256, 0.6318], ["O", 0.5206, 0.553, 0.7141], ["O", 0.2738, 0.568, 0.7186], ["Zn", 0.0809, 0.4432, 0.725], ["O", 0.0331, 0.0995, 0.8239], ["O", 0.3275, 0.6683, 0.9607], ["O", 0.9875, 0.5041, 0.9633], ["O", 0.56, 0.7535, 0.8598], ["O", 0.505, 0.9874, 0.7887], ["O", 0.7603, 0.0737, 0.834], ["Zn", 0.9242, 0.4549, 0.7875], ["Sc", 0.4806, 0.8316, 0.9349], ["O", 0.9754, 0.6039, 0.9135], ["Zn", 0.7076, 0.1182, 0.796], ["O", 0.0996, 0.0103, 0.7728], ["Sc", 0.0003, 0.6732, 0.6453], ["Sc", 0.4233, 0.5188, 0.7508], ["O", 0.3403, 0.1694, 0.6173], ["Zn", 0.6292, 0.5297, 0.6818], ["O", 0.3912, 0.1773, 0.7798], ["Sc", 0.1437, 0.6563, 0.9379], ["O", 0.6643, 0.8487, 0.9604], ["O", 0.1787, 0.335, 0.6182], ["O", 0.834, 0.4844, 0.6592], ["Sc", 0.91, 0.949, 0.749], ["O", 0.4924, 0.5083, 0.9628], ["Sc", 0.5232, 0.2215, 0.7007], ["N", 0.836, 0.0204, 0.6679], ["O", 0.8652, 0.1788, 0.9616], ["O", 0.6788, 0.5623, 0.913], ["O", 0.4982, 0.9906, 0.6187], ["O", 0.5123, 0.3418, 0.6656], ["Zn", 0.5444, 0.1832, 0.9438], ["O", 0.9933, 0.9989, 0.616], ["Sc", 0.5534, 0.6026, 0.8864], ["O", 0.3823, 0.4088, 0.9017], ["O", 0.654, 0.3935, 0.721], ["Zn", 0.2492, 0.1769, 0.7517], ["Sc", 0.6744, 0.0005, 0.6423], ["Zn", 0.5406, 0.9783, 0.6958], ["Sc", 0.8501, 0.8544, 0.6891], ["Zn", 0.0768, 0.7089, 0.8303], ["N", 0.7992, 0.0461, 0.7683], ["O", 0.1677, 0.6673, 0.6614], ["O", 0.1694, 0.8336, 0.6179], ["O", 0.5958, 0.5152, 0.77], ["O", 0.6851, 0.3516, 0.961], ["O", 0.1684, 0.35, 0.8581], ["Zn", 0.8271, 0.4564, 0.6989], ["Sc", 0.0818, 0.8167, 0.7744], ["O", 0.7435, 0.8159, 0.7255], ["O", 0.5067, 1.0, 0.9604], ["N", 0.9009, 0.3073, 0.878], ["O", 0.3486, 0.5099, 0.6608], ["O", 0.0057, 0.3326, 0.6601], ["Zn", 0.5119, 0.6604, 0.6331], ["Sc", 0.3364, 0.4896, 0.9381], ["Zn", 0.7281, 0.2444, 0.8932], ["O", 0.943, 0.6376, 0.8013], ["O", 0.2437, 0.3441, 0.7598], ["O", 0.4919, 0.6742, 0.9182], ["Sc", 0.0051, 0.1608, 0.6427], ["Sc", 0.3467, 0.3327, 0.6423], ["Zn", 0.3372, 0.337, 0.8602], ["O", 0.356, 0.1468, 0.9592], ["O", 0.8326, 0.16, 0.6178], ["Sc", 0.33, 0.8408, 0.6443], ["O", 0.3264, 0.547, 0.8107], ["O", 0.1921, 0.8976, 0.8128], ["O", 0.0202, 0.9929, 0.7143], ["Sc", 0.1825, 0.0284, 0.6894], ["O", 0.0173, 0.3806, 0.8131], ["O", 0.3244, 0.1668, 0.8472], ["Sc", 0.8164, 0.5327, 0.9395], ["Zn", 0.1624, 0.0004, 0.6323], ["Zn", 0.2779, 0.689, 0.7513], ["O", 0.6518, 0.1512, 0.6678], ["Zn", 0.1969, 0.5293, 0.8384], ["Sc", 0.5243, 0.6412, 0.8243], ["Zn", 0.6515, 0.6708, 0.9459], ["O", 0.5116, 0.4923, 0.6167], ["Zn", 0.5843, 0.335, 0.774], ["O", 0.6644, 0.8406, 0.6159], ["O", 0.3329, 0.1353, 0.7205], ["Sc", 0.7234, 0.621, 0.7337], ["Zn", 0.2987, 0.9645, 0.945], ["N", 0.443, 0.9571, 0.8578], ["N", 0.7048, 0.7834, 0.8036], ["Sc", 0.9662, 0.2313, 0.8403], ["N", 0.5674, 0.0878, 0.7267], ["O", 0.8912, 0.3241, 0.7156], ["O", 0.0923, 0.5216, 0.7628], ["O", 0.3414, 0.6734, 0.6182]]}, "structure_after_r2scan": {"lattice_angstrom": [[9.567, 5.524, 0.0], [-9.567, 5.524, 0.0], [0.0, 0.0, 48.489]], "sites_fractional": [["Ga", 0.0012, 0.501, 0.5787], ["Ga", 0.1662, 0.8316, 0.579], ["Ga", 0.9992, 0.0001, 0.5777], ["Ga", 0.168, 0.3333, 0.5796], ["Ga", 0.3337, 0.6676, 0.5796], ["Ga", 0.3353, 0.1678, 0.5788], ["Ga", 0.5012, 0.4983, 0.5785], ["Ga", 0.6656, 0.8346, 0.5775], ["Ga", 0.4984, 0.9975, 0.5796], ["Ga", 0.6658, 0.3288, 0.5781], ["Ga", 0.8343, 0.6651, 0.5782], ["Ga", 0.8324, 0.1651, 0.579], ["N", 0.1679, 0.667, 0.5655], ["N", 0.3331, 0.9995, 0.566], ["N", 0.1677, 0.1672, 0.5656], ["N", 0.3343, 0.5005, 0.5661], ["N", 0.4983, 0.8327, 0.5653], ["N", 0.5011, 0.3327, 0.5651], ["N", 0.6674, 0.667, 0.5656], ["N", 0.8332, 0.0003, 0.565], ["N", 0.6653, 0.1624, 0.5654], ["N", 0.8328, 0.4978, 0.5654], ["N", 0.0005, 0.8329, 0.5654], ["N", 0.0004, 0.3325, 0.5661], ["Ga", 0.1671, 0.6669, 0.5254], ["Ga", 0.3335, 0.9999, 0.5256], ["Ga", 0.1671, 0.1672, 0.5254], ["Ga", 0.3333, 0.5003, 0.5256], ["Ga", 0.4993, 0.8333, 0.5253], ["Ga", 0.5001, 0.3332, 0.5251], ["Ga", 0.6668, 0.6667, 0.5252], ["Ga", 0.8333, 0.0004, 0.525], ["Ga", 0.6663, 0.1657, 0.5253], ["Ga", 0.8334, 0.4997, 0.5252], ["Ga", 0.0003, 0.8333, 0.5252], ["Ga", 0.0002, 0.3331, 0.5256], ["N", 0.0, 0.5, 0.5119], ["N", 0.1667, 0.8333, 0.5119], ["N", 0.0, 0.0, 0.5119], ["N", 0.1667, 0.3333, 0.5119], ["N", 0.3333, 0.6667, 0.5119], ["N", 0.3333, 0.1667, 0.5119], ["N", 0.5, 0.5, 0.5119], ["N", 0.6667, 0.8333, 0.5119], ["N", 0.5, 0.0, 0.5119], ["N", 0.6667, 0.3333, 0.5119], ["N", 0.8333, 0.6667, 0.5119], ["N", 0.8333, 0.1667, 0.5119], ["Ga", 0.0, 0.5, 0.4715], ["Ga", 0.1667, 0.8333, 0.4715], ["Ga", 0.0, 0.0, 0.4715], ["Ga", 0.1667, 0.3333, 0.4715], ["Ga", 0.3333, 0.6667, 0.4715], ["Ga", 0.3333, 0.1667, 0.4715], ["Ga", 0.5, 0.5, 0.4715], ["Ga", 0.6667, 0.8333, 0.4715], ["Ga", 0.5, 0.0, 0.4715], ["Ga", 0.6667, 0.3333, 0.4715], ["Ga", 0.8333, 0.6667, 0.4715], ["Ga", 0.8333, 0.1667, 0.4715], ["N", 0.1667, 0.6667, 0.4583], ["N", 0.3333, 1.0, 0.4583], ["N", 0.1667, 0.1667, 0.4583], ["N", 0.3333, 0.5, 0.4583], ["N", 0.5, 0.8333, 0.4583], ["N", 0.5, 0.3333, 0.4583], ["N", 0.6667, 0.6667, 0.4583], ["N", 0.8333, 1.0, 0.4583], ["N", 0.6667, 0.1667, 0.4583], ["N", 0.8333, 0.5, 0.4583], ["N", 0.0, 0.8333, 0.4583], ["N", 1.0, 0.3333, 0.4583], ["Ga", 0.1667, 0.6667, 0.4179], ["Ga", 0.3333, 1.0, 0.4179], ["Ga", 0.1667, 0.1667, 0.4179], ["Ga", 0.3333, 0.5, 0.4179], ["Ga", 0.5, 0.8333, 0.4179], ["Ga", 0.5, 0.3333, 0.4179], ["Ga", 0.6667, 0.6667, 0.4179], ["Ga", 0.8333, 1.0, 0.4179], ["Ga", 0.6667, 0.1667, 0.4179], ["Ga", 0.8333, 0.5, 0.4179], ["Ga", 0.0, 0.8333, 0.4179], ["Ga", 1.0, 0.3333, 0.4179], ["N", 0.0, 0.5, 0.4047], ["N", 0.1667, 0.8333, 0.4047], ["N", 0.0, 0.0, 0.4047], ["N", 0.1667, 0.3333, 0.4047], ["N", 0.3333, 0.6667, 0.4047], ["N", 0.3333, 0.1667, 0.4047], ["N", 0.5, 0.5, 0.4047], ["N", 0.6667, 0.8333, 0.4047], ["N", 0.5, 0.0, 0.4047], ["N", 0.6667, 0.3333, 0.4047], ["N", 0.8333, 0.6667, 0.4047], ["N", 0.8333, 0.1667, 0.4047], ["Ga", 0.0, 0.5, 0.3644], ["Ga", 0.1667, 0.8333, 0.3644], ["Ga", 0.0, 0.0, 0.3644], ["Ga", 0.1667, 0.3333, 0.3644], ["Ga", 0.3333, 0.6667, 0.3644], ["Ga", 0.3333, 0.1667, 0.3644], ["Ga", 0.5, 0.5, 0.3644], ["Ga", 0.6667, 0.8333, 0.3644], ["Ga", 0.5, 0.0, 0.3644], ["Ga", 0.6667, 0.3333, 0.3644], ["Ga", 0.8333, 0.6667, 0.3644], ["Ga", 0.8333, 0.1667, 0.3644], ["N", 0.1667, 0.6667, 0.3512], ["N", 0.3333, 1.0, 0.3512], ["N", 0.1667, 0.1667, 0.3512], ["N", 0.3333, 0.5, 0.3512], ["N", 0.5, 0.8333, 0.3512], ["N", 0.5, 0.3333, 0.3512], ["N", 0.6667, 0.6667, 0.3512], ["N", 0.8333, 1.0, 0.3512], ["N", 0.6667, 0.1667, 0.3512], ["N", 0.8333, 0.5, 0.3512], ["N", 0.0, 0.8333, 0.3512], ["N", 1.0, 0.3333, 0.3512], ["H", 0.3333, 1.0, 0.3301], ["H", 0.1667, 0.1667, 0.3301], ["H", 0.3333, 0.5, 0.3301], ["H", 0.5, 0.8333, 0.3301], ["H", 0.6667, 0.6667, 0.3301], ["H", 0.6667, 0.1667, 0.3301], ["H", 0.8333, 0.5, 0.3301], ["H", 0.0, 0.8333, 0.3301], ["H", 1.0, 0.3333, 0.3301], ["Ga", 0.9976, 0.5028, 0.0011], ["Ga", 0.1651, 0.8301, 0.0004], ["Ga", 0.0009, 0.0011, 0.0066], ["Ga", 0.1704, 0.3359, 0.0003], ["Ga", 0.3313, 0.6658, 0.999], ["Ga", 0.3375, 0.1643, 0.9968], ["Ga", 0.4978, 0.4994, 0.9999], ["Ga", 0.664, 0.8343, 0.9987], ["Ga", 0.5007, 0.0001, 0.999], ["Ga", 0.6692, 0.3378, 0.9988], ["Ga", 0.83, 0.6689, 0.0004], ["Ga", 0.8363, 0.1708, 0.9995], ["N", 0.1665, 0.6658, 0.0138], ["N", 0.3334, 0.9985, 0.0127], ["N", 0.1713, 0.1669, 0.0124], ["N", 0.3337, 0.5024, 0.0138], ["N", 0.499, 0.8337, 0.0126], ["N", 0.4989, 0.3318, 0.0122], ["N", 0.6642, 0.6696, 0.0132], ["N", 0.8325, 0.001, 0.0128], ["N", 0.6681, 0.1685, 0.0122], ["N", 0.8316, 0.5034, 0.0138], ["N", 0.9994, 0.8335, 0.0137], ["N", 0.0012, 0.3351, 0.0133], ["Ga", 0.1673, 0.6663, 0.0536], ["Ga", 0.3339, 0.0003, 0.0529], ["Ga", 0.17, 0.1688, 0.0537], ["Ga", 0.334, 0.5013, 0.0535], ["Ga", 0.4992, 0.8331, 0.0529], ["Ga", 0.4999, 0.333, 0.0527], ["Ga", 0.6658, 0.667, 0.0532], ["Ga", 0.831, 0.9999, 0.0539], ["Ga", 0.6664, 0.1671, 0.0528], ["Ga", 0.8326, 0.4999, 0.0536], ["Ga", 0.9999, 0.8314, 0.0543], ["Ga", 0.0003, 0.3338, 0.0534], ["N", 0.0, 0.5, 0.0668], ["N", 0.1667, 0.8333, 0.0668], ["N", 0.0, 0.0, 0.0668], ["N", 0.1667, 0.3333, 0.0668], ["N", 0.3333, 0.6667, 0.0668], ["N", 0.3333, 0.1667, 0.0668], ["N", 0.5, 0.5, 0.0668], ["N", 0.6667, 0.8333, 0.0668], ["N", 0.5, 0.0, 0.0668], ["N", 0.6667, 0.3333, 0.0668], ["N", 0.8333, 0.6667, 0.0668], ["N", 0.8333, 0.1667, 0.0668], ["Ga", 0.0, 0.5, 0.1071], ["Ga", 0.1667, 0.8333, 0.1071], ["Ga", 0.0, 0.0, 0.1071], ["Ga", 0.1667, 0.3333, 0.1071], ["Ga", 0.3333, 0.6667, 0.1071], ["Ga", 0.3333, 0.1667, 0.1071], ["Ga", 0.5, 0.5, 0.1071], ["Ga", 0.6667, 0.8333, 0.1071], ["Ga", 0.5, 0.0, 0.1071], ["Ga", 0.6667, 0.3333, 0.1071], ["Ga", 0.8333, 0.6667, 0.1071], ["Ga", 0.8333, 0.1667, 0.1071], ["N", 0.1667, 0.6667, 0.1203], ["N", 0.3333, 1.0, 0.1203], ["N", 0.1667, 0.1667, 0.1203], ["N", 0.3333, 0.5, 0.1203], ["N", 0.5, 0.8333, 0.1203], ["N", 0.5, 0.3333, 0.1203], ["N", 0.6667, 0.6667, 0.1203], ["N", 0.8333, 1.0, 0.1203], ["N", 0.6667, 0.1667, 0.1203], ["N", 0.8333, 0.5, 0.1203], ["N", 0.0, 0.8333, 0.1203], ["N", 1.0, 0.3333, 0.1203], ["Ga", 0.1667, 0.6667, 0.1607], ["Ga", 0.3333, 1.0, 0.1607], ["Ga", 0.1667, 0.1667, 0.1607], ["Ga", 0.3333, 0.5, 0.1607], ["Ga", 0.5, 0.8333, 0.1607], ["Ga", 0.5, 0.3333, 0.1607], ["Ga", 0.6667, 0.6667, 0.1607], ["Ga", 0.8333, 1.0, 0.1607], ["Ga", 0.6667, 0.1667, 0.1607], ["Ga", 0.8333, 0.5, 0.1607], ["Ga", 0.0, 0.8333, 0.1607], ["Ga", 1.0, 0.3333, 0.1607], ["N", 0.0, 0.5, 0.1739], ["N", 0.1667, 0.8333, 0.1739], ["N", 0.0, 0.0, 0.1739], ["N", 0.1667, 0.3333, 0.1739], ["N", 0.3333, 0.6667, 0.1739], ["N", 0.3333, 0.1667, 0.1739], ["N", 0.5, 0.5, 0.1739], ["N", 0.6667, 0.8333, 0.1739], ["N", 0.5, 0.0, 0.1739], ["N", 0.6667, 0.3333, 0.1739], ["N", 0.8333, 0.6667, 0.1739], ["N", 0.8333, 0.1667, 0.1739], ["Ga", 0.0, 0.5, 0.2142], ["Ga", 0.1667, 0.8333, 0.2142], ["Ga", 0.0, 0.0, 0.2142], ["Ga", 0.1667, 0.3333, 0.2142], ["Ga", 0.3333, 0.6667, 0.2142], ["Ga", 0.3333, 0.1667, 0.2142], ["Ga", 0.5, 0.5, 0.2142], ["Ga", 0.6667, 0.8333, 0.2142], ["Ga", 0.5, 0.0, 0.2142], ["Ga", 0.6667, 0.3333, 0.2142], ["Ga", 0.8333, 0.6667, 0.2142], ["Ga", 0.8333, 0.1667, 0.2142], ["N", 0.1667, 0.6667, 0.2274], ["N", 0.3333, 1.0, 0.2274], ["N", 0.1667, 0.1667, 0.2274], ["N", 0.3333, 0.5, 0.2274], ["N", 0.5, 0.8333, 0.2274], ["N", 0.5, 0.3333, 0.2274], ["N", 0.6667, 0.6667, 0.2274], ["N", 0.8333, 1.0, 0.2274], ["N", 0.6667, 0.1667, 0.2274], ["N", 0.8333, 0.5, 0.2274], ["N", 0.0, 0.8333, 0.2274], ["N", 1.0, 0.3333, 0.2274], ["H", 0.3333, 1.0, 0.2485], ["H", 0.1667, 0.1667, 0.2485], ["H", 0.3333, 0.5, 0.2485], ["H", 0.5, 0.8333, 0.2485], ["H", 0.6667, 0.6667, 0.2485], ["H", 0.6667, 0.1667, 0.2485], ["H", 0.8333, 0.5, 0.2485], ["H", 0.0, 0.8333, 0.2485], ["H", 1.0, 0.3333, 0.2485], ["O", 0.7311, 0.2964, 0.7784], ["Zn", 0.7459, 0.167, 0.744], ["O", 0.0072, 0.8554, 0.6633], ["Sc", 0.6155, 0.9526, 0.8648], ["Zn", 0.77, 0.669, 0.7935], ["O", 0.3046, 0.8306, 0.9168], ["O", 0.2296, 0.8384, 0.752], ["O", 0.4809, 0.8318, 0.67], ["O", 0.818, 0.6775, 0.963], ["N", 0.5454, 0.2122, 0.903], ["Zn", 0.7487, 0.0326, 0.9392], ["Sc", 0.162, 0.5016, 0.6414], ["O", 0.8354, 0.6627, 0.6167], ["O", 0.8813, 0.7539, 0.7581], ["Zn", 0.6757, 0.4822, 0.6335], ["Zn", 0.4985, 0.1592, 0.6384], ["Zn", 0.0181, 0.3531, 0.9495], ["O", 0.3237, 0.0068, 0.6646], ["Zn", 0.1552, 0.4152, 0.7854], ["O", 0.5104, 0.4979, 0.8503], ["O", 0.8104, 0.6366, 0.7005], ["O", 0.1533, 0.4836, 0.9209], ["O", 0.1784, 0.3417, 0.9631], ["Zn", 0.4288, 0.1193, 0.8701], ["Zn", 0.8393, 0.9731, 0.8088], ["Zn", 0.0829, 0.3617, 0.8912], ["Sc", 0.414, 0.6399, 0.6923], ["N", 0.1337, 0.6433, 0.8583], ["Zn", 0.3842, 0.9434, 0.8197], ["O", 0.4467, 0.7089, 0.7575], ["Zn", 0.8413, 0.3397, 0.636], ["Zn", 0.2831, 0.8029, 0.8761], ["Zn", 0.616, 0.8584, 0.7716], ["O", 0.0078, 0.5091, 0.6166], ["Zn", 0.8461, 0.1915, 0.6853], ["Sc", 0.4072, 0.0241, 0.7562], ["O", 0.1482, 0.8099, 0.9631], ["Zn", 0.9757, 0.5139, 0.8801], ["O", 0.6669, 0.7023, 0.6615], ["O", 0.6426, 0.976, 0.9072], ["O", 0.174, 0.1659, 0.662], ["Sc", 0.1982, 0.0907, 0.8118], ["Zn", 0.5171, 0.3633, 0.9099], ["O", 0.6632, 0.3158, 0.6162], ["Zn", 0.8228, 0.8234, 0.6319], ["O", 0.5082, 0.5529, 0.7142], ["O", 0.2557, 0.5642, 0.7179], ["Zn", 0.0663, 0.4392, 0.7251], ["O", 0.0255, 0.0986, 0.8235], ["O", 0.3235, 0.6673, 0.9607], ["O", 0.9842, 0.5038, 0.9632], ["O", 0.5535, 0.7531, 0.8602], ["O", 0.497, 0.9789, 0.7885], ["O", 0.7527, 0.0749, 0.8342], ["Zn", 0.9142, 0.4531, 0.7873], ["Sc", 0.4763, 0.8305, 0.9345], ["O", 0.9718, 0.605, 0.9134], ["Zn", 0.6983, 0.1177, 0.7966], ["O", 0.0929, 0.0116, 0.7723], ["Sc", 0.994, 0.6718, 0.6452], ["Sc", 0.4137, 0.5183, 0.7516], ["O", 0.3381, 0.1723, 0.6171], ["Zn", 0.6155, 0.5301, 0.6825], ["O", 0.3896, 0.1773, 0.7777], ["Sc", 0.1395, 0.6556, 0.9376], ["O", 0.6622, 0.8486, 0.9602], ["O", 0.1736, 0.3346, 0.6181], ["O", 0.8297, 0.4836, 0.6597], ["Sc", 0.9013, 0.9523, 0.7487], ["O", 0.4901, 0.5082, 0.9626], ["Sc", 0.5141, 0.2148, 0.7005], ["N", 0.8281, 0.0217, 0.6679], ["O", 0.8642, 0.1782, 0.9615], ["O", 0.6748, 0.5622, 0.9128], ["O", 0.493, 0.9896, 0.6182], ["O", 0.508, 0.3429, 0.6658], ["Zn", 0.5414, 0.182, 0.9433], ["O", 0.992, 0.9989, 0.616], ["Sc", 0.5481, 0.6029, 0.886], ["O", 0.3757, 0.4078, 0.9017], ["O", 0.6375, 0.3822, 0.7232], ["Zn", 0.2448, 0.1763, 0.7512], ["Sc", 0.6683, 0.9999, 0.6417], ["Zn", 0.5466, 0.9753, 0.6963], ["Sc", 0.8405, 0.8538, 0.6888], ["Zn", 0.0655, 0.7067, 0.8299], ["N", 0.7922, 0.0465, 0.7688], ["O", 0.1623, 0.6668, 0.6609], ["O", 0.1628, 0.8305, 0.6175], ["O", 0.587, 0.5167, 0.7695], ["O", 0.6824, 0.3505, 0.9609], ["O", 0.1624, 0.352, 0.8576], ["Zn", 0.8126, 0.4543, 0.6998], ["Sc", 0.0705, 0.8166, 0.7743], ["O", 0.7345, 0.819, 0.7248], ["O", 0.5066, 0.0004, 0.9604], ["N", 0.8951, 0.3072, 0.878], ["O", 0.3432, 0.5107, 0.6608], ["O", 0.9992, 0.331, 0.6599], ["Zn", 0.5082, 0.6612, 0.6338], ["Sc", 0.3327, 0.4887, 0.9379], ["Zn", 0.7221, 0.248, 0.8925], ["O", 0.9311, 0.6356, 0.8009], ["O", 0.2342, 0.3416, 0.7595], ["O", 0.4864, 0.6723, 0.9184], ["Sc", 0.0, 0.1598, 0.6426], ["Sc", 0.3412, 0.3333, 0.6426], ["Zn", 0.329, 0.3358, 0.8598], ["O", 0.3522, 0.1445, 0.9591], ["O", 0.8277, 0.1591, 0.6175], ["Sc", 0.3242, 0.8394, 0.6439], ["O", 0.3191, 0.5482, 0.8094], ["O", 0.1826, 0.8963, 0.8123], ["O", 0.0096, 0.9916, 0.7136], ["Sc", 0.1713, 0.026, 0.6891], ["O", 0.0096, 0.381, 0.813], ["O", 0.3154, 0.1656, 0.8468], ["Sc", 0.8119, 0.5316, 0.9391], ["Zn", 0.1638, 0.0008, 0.6328], ["Zn", 0.2645, 0.6862, 0.7509], ["O", 0.6371, 0.1463, 0.6676], ["Zn", 0.1891, 0.5301, 0.8372], ["Sc", 0.5154, 0.641, 0.8245], ["Zn", 0.6493, 0.6718, 0.9454], ["O", 0.507, 0.4923, 0.6168], ["Zn", 0.5828, 0.3359, 0.7672], ["O", 0.6629, 0.8409, 0.6159], ["O", 0.3231, 0.1298, 0.7193], ["Sc", 0.7113, 0.6279, 0.7344], ["Zn", 0.2955, 0.9636, 0.9443], ["N", 0.4356, 0.9569, 0.8573], ["N", 0.6928, 0.7832, 0.8036], ["Sc", 0.9607, 0.2306, 0.8399], ["N", 0.559, 0.0824, 0.7265], ["O", 0.8783, 0.3221, 0.7152], ["O", 0.0809, 0.5183, 0.7625], ["O", 0.3372, 0.6726, 0.618]]}, "definitions": "The barrier for holes is the channel's valence edge less the insulator's, and that for electrons is the insulator's conduction edge less the channel's. By our own rule, the glass's valence edge passes over one filled level for every 20 anions, which in oxides usually puts it 0.2 to 0.7 eV under the highest, and with nitrogen can put it further. Its conduction edge passes over up to as many empty levels that are spread over fewer than ten atoms.", "run_times": ["r²SCAN and HSE06 on the channel's crystal (4 atoms): 11 s on 16 vCPUs (Intel Xeon).", "melt, quench and vibrations of the glass with PET-MAD, 6 runs (124 atoms): 908 to 1,030 s each on 4 vCPUs (Intel Xeon).", "r²SCAN relaxation of the glass in the DFT code, 6 runs (124 atoms): 237 to 978 s each on 16 vCPUs (Intel Xeon).", "levels of the glass in the DFT code, once with HSE06 and twice with dielectric-dependent PBE0, 6 runs (124 atoms): 455 to 862 s each on 16 vCPUs (AMD EPYC, Intel Xeon).", "melt and quench of the insulator on the channel with PET-MAD, 10 runs (305 atoms): 1,320 to 2,034 s each on 16 vCPUs (AMD EPYC).", "r²SCAN relaxation of the stack in the DFT code, 10 runs (395 atoms): 341 to 749 s each on 16 vCPUs (AMD EPYC, Intel Xeon)."]}